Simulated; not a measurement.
{"formula": "K3CeNb2O8", "space_group": "P-3m1", "property": "effective masses", "method": {"name": "r²SCAN+U without spin–orbit coupling or phonons, as the bare bands' conductivity masses, averaged over each edge's carriers at 300 K", "program": "The DFT code and BoltzTraP2 26.3.1"}, "notes": ["A carrier's mass is the harmonic mean over directions.", "The distance to the next band is the least at one k-point, among the states within 0.1 eV of the edge.", "A density-of-states mass is that of one band with both spins which would hold as many carriers.", "The moments are held in their order, which a real crystal may have lost at 300 K. Another order, even of nearly the same energy, can halve or double a heavy mass.", "Values are capped at 50 mₑ. A heavier mass is only rough, and the interpolation's noise can make it far too light.", "These masses can depend strongly on the U, and with the same U two codes differed by a quarter in one of our tests. Real carriers in such a crystal may hop as small polarons, which are left out.", "The remaining notes are on the crystal's structure and ground state.", "In our tests on UO₂, CeO₂ and CeF₃, the gap in r²SCAN+U was about 1 to 3 eV too narrow (against the measured gaps in Chen and Kaltsoyannis, J. Phys. Chem. C 126, 11426, 2022; Lukens et al., Chemical Science, 2023; and Itoh et al., Journal of Luminescence, 2009).", "r²SCAN+U can choose the wrong magnetic order, or give one to a crystal that really has none."], "caution": "Some of these results are doubtful; see the notes after them.", "structure": {"cell": {"a": 6.234, "c": 7.705}, "sites": [["K", "1a", 0, 0, 0], ["K", "2d", "1/3", "2/3", 0.3352], ["Ce", "1b", 0, 0, 0.5], ["Nb", "2d", "1/3", "2/3", 0.7815], ["O", "2d", "1/3", "2/3", 0.0139], ["O", "6i", 0.173, 0.827, 0.6892]], "relaxed_in": "r²SCAN+U (U = 1 eV on Ce)", "starting_structure": "a calculated one, made by putting other elements into a structure from the Materials Project or the Crystallography Open Database and relaxing it with the learned potential PET-OMat"}, "values": {"electron_mass_mₑ": 1.6, "electron_masses_by_direction_mₑ": {"in the ab plane": 1.4, "along c": 2.5}, "electron_density_of_states_mass_mₑ": 1.6, "effective_density_of_conduction_states_at_300_K_per_cm3": 5.1e+19, "conduction_bottom_at": "Γ", "distance_to_the_next_conduction_band_of_its_spin_eV": 0.0, "distance_to_the_conduction_bottom_of_the_other_spin_eV": 0.08, "hole_mass_mₑ": "over 50", "hole_masses_by_direction_mₑ": {"in the ab plane": "over 50", "along c": "over 50"}, "hole_density_of_states_mass_mₑ": 26, "effective_density_of_valence_states_at_300_K_per_cm3": 3.3e+21, "valence_top_at": "K", "distance_to_the_next_valence_band_of_its_spin_eV": "over 3", "distance_to_the_valence_top_of_the_other_spin_eV": "over 3"}, "ground_state": {"method": "r²SCAN+U", "program": "dft", "energy_above_hull_meV_per_atom": 44, "magnetic_order": "ferromagnetic", "kind_of_order_is_decided_in_this_method": false}, "notes_on_the_results": {"notes": ["Two bands of one spin meet at the conduction bottom, to within 5 meV.", "The valence band comes within 0.02 eV of its top at Γ too.", "Holes, whose edge lies at K: 3200 mₑ in the ab plane and 2900 along c, with a harmonic mean of 3100. Their band comes within 0.02 eV of that edge at Γ, where the gap counts as direct. Their density-of-states mass, that of one band with both spins which would hold as many carriers as all their valleys do, is 25.9 mₑ. At the edge's own wavevector, the next band of its spin lies 3.21 eV lower. Among the states within 0.1 eV of the edge, that vertical distance falls to about 3.13 eV. The other spin's edge lies about 3.13 eV lower.", "The gap of these bands, 1.77 eV, is well under HSE06's, 3.32, so their edges may be other states than the real ones, or have other shapes.", "The conduction band may be cerium's 4f, which r²SCAN misplaces.", "The remaining notes are on the crystal's structure and ground state.", "The magnetic order is undecided, since the lowest states are too close to rank with confidence."], "on_the_method": {"known_error": "We have no test on magnets or on bands as narrow as its holes', whose masses depend strongly on the functional and the U, and whose real carriers often hop as small polarons."}}, "run_times": {"this_property": ["r²SCAN+U single point with band energies, 5 runs (14 atoms, 144 k-points, spin-polarised): from 19 s (bands at 38 k-points) to 63 s (bands at 320 k-points) on 16 vCPUs, summing to 3.1 min.", "BoltzTraP2, band interpolation and Boltzmann transport (14 atoms, 10 bands, 220 irreducible k-points): 5 s on 4 vCPUs (AMD EPYC).", "Together these used 50 vCPU-minutes."]}}